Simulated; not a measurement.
{"formula": "Sr2Pb2EuCu3O8", "space_group": "P4/mmm", "property": "surface energy and work function", "of": {"face": "(1 0 1)", "termination": "half a plane of Eu, with PbO at 0.39 Å beneath it as cut"}, "method": {"name": "r²SCAN on a slab", "program": "dft", "known_error": "In our r²SCAN tests on four faces of Fe and Ni, work functions were 0.25 to 1.0 eV too low, and Fe's mean surface energy matched measurement; other magnets' are untested."}, "notes": ["The slab was started in the crystal's magnetic order, and no other was tried at the face.", "Its f electrons can settle in other orbitals than the crystal's, which isn't checked directly. In our tests that moved a metal's surface energy by about 0.1 J/m², and made an oxide's far too high.", "The surface stress is rough: in our test on one face of a metal, it went from 0.8 to 1.9 N/m with the mesh and the thickness.", "The moments are sizes, for each element's outermost atoms, however deep those lie. Each is within a sphere whose radius is about 0.4 of its atom's shortest bond, so a change in that bond at the face changes the value by that alone.", "The cut leaves half of one plane on each side, and a face that ends in a whole plane can have very different values.", "The cut breaks 9.6 Sr–O (2.74 to 2.76 Å), 6.4 Eu–O (2.44 Å) and 3.2 Cu–O (1.92 Å) bonds per nm², besides 6.4 Pb–O (2.70 Å) contacts, for the two new faces together.", "The slab is bare and stoichiometric. A learned potential (PET-OMat) chose its cut and starting positions, from which r²SCAN relaxed it, with its middle held. A reconstruction may have been missed, and no other thickness was tried.", "The values leave out spin–orbit coupling.", "The remaining notes are on the crystal's structure and ground state.", "r²SCAN puts Eu's filled 4f levels too high, which narrows the gap of a compound of divalent Eu or closes it, and its volume can be 5% too small. It also binds trivalent Eu too weakly, by about 0.6 eV for each Eu atom beyond its usual error, in our test against measurement. r²SCAN binds monovalent Cu in oxides too weakly against divalent Cu and the metal, by about 0.1 eV for each Cu atom in our test against measurement. So it makes Cu₂O unstable against CuO and Cu, though the real one is stable.", "Beside the open 4f shell of trivalent Ce, Eu or Yb, the gap in r²SCAN usually opens at the 4f levels, and was 4 to 8 times too narrow in our tests on five oxides.", "r²SCAN can choose the wrong magnetic order, or give one to a crystal that really has none."], "caution": "The crystal's structure or ground state is in some doubt; see the notes after the results.", "values": {"surface_energy_J_per_m2": 0.92, "work_function_eV": 3.62, "tensile_surface_stress_averaged_over_directions_N_per_m": 1.3, "outer_atoms_move_out_from_slab_middle_A": {"Eu": -0.15}, "moment_within_spheres_of_topmost_atoms_μB": {"Eu": 6.18, "Cu": 0.46}, "their_moment_within_spheres_in_the_crystal_μB": {"Eu": 6.05, "Cu": 0.49}}, "structure": {"cell": {"a": 3.817, "c": 15.843}, "sites": [["Sr", "2g", 0, 0, 0.2215], ["Pb", "2h", 0.5, 0.5, 0.3875], ["Eu", "1a", 0, 0, 0], ["Cu", "1b", 0, 0, 0.5], ["Cu", "2h", 0.5, 0.5, 0.1065], ["O", "2g", 0, 0, 0.3838], ["O", "2h", 0.5, 0.5, 0.2516], ["O", "4i", 0, 0.5, 0.0957]], "relaxed_in": "r²SCAN", "starting_structure": "a calculated one from the Materials Project", "slab": {"atoms": 96, "thickness_A": 11.1, "surface_cell": {"a": 7.63, "b": 16.74, "gamma": 76.8}}}, "ground_state": {"method": "r²SCAN", "program": "dft", "energy_above_hull_meV_per_atom": 7, "magnetic_order": "antiferromagnetic"}, "notes_on_the_results": {"notes": ["Another cut of this face gives 0.88 J/m².", "The remaining notes are on the crystal's structure and ground state.", "Its Eu has a moment of about 6 μB, which marks it as trivalent, or nearly so. The real trivalent ion has no moment in its ground state, since its orbital moment, which is left out here, cancels its spin. r²SCAN also puts its one empty majority-spin 4f level at or just above the Fermi level, which closes any real gap or makes it far too narrow.", "The ground state's band edges weren't searched for again with spin–orbit coupling, so its gap with that may be too wide."]}, "run_times": {"this_property": ["The learned potential PET-OMat, first guess at the structure, which DFT may not use (32 atoms): 13 s on 4 vCPUs (AMD EPYC).", "The learned potential PET-OMat, screening and relaxations of candidate slabs, 5 runs: from 84 s (at most 96 atoms, 1 face) to 8.9 min (at most 96 atoms, 6 faces) on 16 vCPUs (AMD EPYC), summing to 24 min.", "r²SCAN relaxation in a fixed cell, 4 runs (spin-polarised, cell with vacuum): from 4.9 min (64 atoms, 28 k-points, 5 steps) to 13 min (96 atoms, 15 k-points, 6 steps) on 16 vCPUs (AMD EPYC), summing to 37 min.", "r²SCAN single point, 7 runs (spin-polarised): from 7.0 min (64 atoms, 66 k-points, cell with vacuum) to 18 min (96 atoms, 32 k-points, cell with vacuum) on 16 vCPUs (AMD EPYC), summing to 79 min.", "r²SCAN single point with band energies (64 atoms, 66 k-points, bands at 18 k-points, spin-polarised, cell with vacuum): 8.5 min on 16 vCPUs (AMD EPYC).", "Together these used 40 vCPU-hours.", "These runs were for 4 cuts of its faces together."]}}